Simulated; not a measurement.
{"formula": "Fe2VGa", "space_group": "Fm-3m", "property": "phonon-limited electrical resistivity", "method": {"name": "An attempt at harmonic phonons and their coupling to each spin's electrons by linear response in PBEsol, without spin–orbit coupling", "program": "dft", "known_error": "It leaves out magnons and disorder of the spins, and in our tests it gave 0.24 to 0.79 times the measured resistivities of seven magnets that are ordered at 300 K, and Fe's current a polarisation of 21%, against 77% measured in a film (arXiv:2412.20531)."}, "notes": ["It's in PBEsol since we don't run r²SCAN's linear response on magnets.", "The remaining notes are on the crystal's structure and ground state.", "r²SCAN puts the magnetic metals Cr, Fe and Co too low in energy beside many of their compounds, so one that has been made can seem unstable, most of all where that element is among its competing phases.", "r²SCAN can give a metal moments that are too large, or that the real one lacks, and can choose the wrong order."], "caution": "The crystal's structure or ground state is in some doubt; see the notes after the results.", "structure": {"cell": {"a": 5.794}, "sites": [["Fe", "8c", 0.25, 0.25, 0.25], ["V", "4a", 0, 0, 0], ["Ga", "4b", 0.5, 0.5, 0.5]], "relaxed_in": "r²SCAN", "starting_structure": "a calculated one from the Materials Project"}, "values": {"resistivity_300K_microohm_cm": null}, "ground_state": {"method": "r²SCAN", "program": "dft", "energy_above_hull_meV_per_atom": 18, "magnetic_order": "antiferromagnetic"}, "notes_on_the_results": {"notes": ["No value is given. PBEsol loses its moments, so the response would be of another state than the ground state's. Either state may be the real one.", "The remaining notes are on the crystal's structure and ground state.", "In its magnetic order, a distortion strains the crystal by up to 0.8%, which is averaged out in the structure that is given."]}, "run_times": {"this_property": ["PBEsol single point, 3 runs (8 atoms): from 7 s (96 k-points, spin-polarised) to 18 s (972 k-points, spin-polarised) on 4 vCPUs (AMD EPYC), summing to 36 s.", "PBEsol relaxation (8 atoms, 392 k-points, 5 steps): 12 s on 4 vCPUs (AMD EPYC).", "Together these used 3.2 vCPU-minutes."]}}